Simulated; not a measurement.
{"formula": "Ba2TmPaS6", "space_group": "P2_1/c", "property": "refractive index and optical absorption", "method": {"name": "r²SCAN+rVV10 by independent particles, moved to HSE06's gap, without excitons, local fields, phonons or spin–orbit coupling", "program": "our DFT code", "known_error": "We have no test with 4f electrons held in the core, and in our tests on 54 other crystals with direct gaps over 1.2 eV, it missed the refractive index measured below the gap by 3% on average."}, "notes": ["The onsets share the error of HSE06's gap. In our three tests on gaps that end in an empty f level, HSE06 without spin–orbit coupling lay 0 to 1.1 eV above the measured optical gap.", "Coordinates of k are in the reciprocal axes of the conventional cell.", "The remaining notes are on the crystal's structure and ground state.", "Few compounds of Pa have been made, so a missing competing phase is likelier than usual.", "Tm is calculated as trivalent, with its 4f electrons held in the core, so their moment and levels are left out. Its PAW file is pslibrary's, regenerated with an added f projector that was set by agreement with VASP.", "Tm's empty 4f level may really lie below the conduction band, and narrow the gap.", "The gap in r²SCAN+rVV10 is usually too narrow, unless a real 4f level lies inside it.", "With spin–orbit coupling a gap in r²SCAN+rVV10 is usually too narrow, so it needn't be nearer the real one than the gap without.", "The ground state's values with spin–orbit coupling are our DFT code's without it, plus the changes that VASP finds in r²SCAN, since our DFT code can't add it with our PAW files that hold 4f electrons in the core."], "caution": "Some of these results are doubtful; see the notes after them.", "values": {"refractive_index_at_long_wavelengths": 2.38, "electronic_permittivity": 5.64, "refractive_index_at_589_nm": 2.53, "refractive_index_at_589_nm_by_polarisation": {"at 15° from c": 2.52, "at 50° from a": 2.53, "along b": 2.53}, "birefringence_at_long_wavelengths": 0.009, "birefringence_at_589_nm": 0.012, "abbe_number": 11, "onset_of_direct_absorption_at_1_per_μm_eV": 3.28, "onset_above_band_gap_eV": 0.16, "onset_of_direct_absorption_at_10_per_μm_eV": 3.4, "direct_absorption_at_589_nm_per_μm": 0, "efficiency_of_an_ideal_solar_cell_0.5_μm_thick_by_direct_absorption_percent": 2.4}, "structure": {"cell": {"a": 7.156, "b": 7.379, "c": 12.503, "beta": 124.8}, "sites": [["Ba", "4e", 0.2343, 0.0588, 0.7494], ["Tm", "2a", 0, 0, 0], ["Pa", "2d", 0.5, 0, 0.5], ["S", "4e", 0.1621, 0.202, 0.4579], ["S", "4e", 0.2569, 0.7058, 0.4573], ["S", "4e", 0.3327, 0.0161, 0.2515]], "relaxed_in": "r²SCAN+rVV10", "starting_structure": "a calculated one from the Alexandria database"}, "ground_state": {"method": "r²SCAN+rVV10", "program": "our DFT code", "energy_above_hull_meV_per_atom": 0, "magnetic_order_without_4f_moments": "none"}, "notes_on_the_results": {"notes": ["Every transition is moved up by 0.94 eV, which makes the least direct gap 3.19 eV, as in HSE06. The band gap in HSE06 is 3.12 eV, and without phonons nothing is absorbed between the two.", "The transition across r²SCAN+rVV10's least direct gap, at a point near k = (0.5, 0.37, −0.33), is forbidden or nearly so: its Kane energy 2|p|²/m is under 0.01 eV. The first transition at that point whose mean Kane energy is 1 eV or more lies 1.75 eV higher.", "The polarisations' onsets lie close together: their spread, from where one reaches 1 per μm to where all do, is 0.08 eV.", "Up to 10 eV, the mean ε₂, smoothed by 0.1 eV, has peaks of 5.7 at 3.9 eV, 7.9 at 6.3 eV and 6.1 at 8.4 eV.", "Sunlight (AM1.5G) offers 1.3 mA/cm² above the band gap of 3.12 eV, of which a film 500 nm thick on a mirror, with no reflection at its front, absorbs 0.9 by direct transitions. With only the radiative loss of a perfect absorber with that gap, a film's efficiency would be 2.4%.", "If p, d or f levels of Pa form a band edge, spin–orbit coupling mixes them, which can brighten a weak or forbidden transition, though not one that parity forbids. The 4f electrons of Tm are held in the core, so every transition from or to them is missing, and the real crystal can absorb light below these onsets. r²SCAN+rVV10 misplaces the f levels of Pa, so the transitions from or to them are unreliable.", "Spin–orbit coupling, which is left out, narrows the least direct gap by an estimated 0.22 eV, and may move the onsets by as much.", "The remaining notes are on the crystal's structure and ground state.", "The ground state's band edges weren't searched for again with spin–orbit coupling, so its gap with that may be too wide."]}, "run_times": {"this_property": ["Our DFT code, HSE06 single point with band energies (20 atoms, 24 k-points, bands at 9 k-points): 4.5 min on 32 vCPUs (Intel Xeon).", "Our DFT code, r²SCAN+rVV10 single point with independent-particle optics (20 atoms, 36 k-points, 18-point k-mesh for the optics, 231 bands, k·p interpolation between the k-points): 51 s on 16 vCPUs (Intel Xeon).", "Our DFT code, r²SCAN+rVV10 single point with independent-particle optics (20 atoms, 36 k-points, 1 k-point for the optics, 90 empty bands): 37 s on 16 vCPUs (Intel Xeon).", "Together these used 2.8 vCPU-hours."]}}